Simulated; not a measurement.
{"formula": "La3Ir2B2N3", "space_group": "I4/mmm", "property": "phonon-limited electrical resistivity", "method": {"name": "Harmonic phonons and their coupling to the electrons by linear response in PBEsol, with spin–orbit coupling, and then the Boltzmann equation, whose result our own script scales to the converged plasma energy", "program": "dft", "known_error": "In our tests on 16 heavy metals it gave 0.6 to 1.3 times the measured resistivities, and typically 0.85 times."}, "notes": ["The mesh of phonons stands for a supercell 11 Å wide. The electrons' smearing of 0.4 eV, with which the phonons were calculated, can hide a weak charge-density wave. For the sums over the Fermi surface, the phonons and their coupling were interpolated onto a much denser mesh.", "The resistivity that is given without an axis is the inverse of the conductivity's mean over directions, the mean free path is a mean too, and the plasma energy a root mean square.", "In our tests on 19 superconductors, which were without spin–orbit coupling, λ in PBEsol missed the value inferred from experiment by a factor of 1.4 on average.", "It's in PBEsol since we don't run r²SCAN's linear response with spin–orbit coupling."], "caution": "Some of these results are doubtful; see the notes after them.", "structure": {"cell": {"a": 3.851, "c": 20.398}, "sites": [["La", "2a", 0, 0, 0], ["La", "4e", 0, 0, 0.374], ["Ir", "4d", 0, 0.5, 0.25], ["B", "4e", 0, 0, 0.1959], ["N", "2b", 0, 0, 0.5], ["N", "4e", 0, 0, 0.1229]], "relaxed_in": "r²SCAN", "starting_structure": "a calculated one from the Alexandria database"}, "values": {"resistivity_300K_microohm_cm": 46, "resistivity_by_axis_300K_microohm_cm": {"a": 37, "c": 81}, "resistivity_rise_300K_percent_per_K": 0.42, "resistivity_77K_microohm_cm": 5.2, "resistivity_of_8nm_wire_along_best_of_three_axes_300K_microohm_cm": 62, "current_weighted_mean_free_path_300K_nm": 7.2, "drude_lifetime_300K_fs": 14, "electronic_thermal_conductivity_by_wiedemann_franz_300K_W_per_m_K": 16, "plasma_energy_eV": 2.8, "plasma_energy_by_axis_eV": {"a": 3.1, "c": 2.1}, "root_mean_square_fermi_speed_1e6_m_per_s": 0.43, "states_of_both_spins_at_fermi_level_per_eV_per_atom": 0.24, "electron_phonon_coupling_lambda": 0.36, "transport_electron_phonon_coupling": 0.34, "phonon_energy_below_which_half_of_the_transport_coupling_lies_meV": 22, "phonon_energy_below_which_half_of_the_resistivity_at_77K_lies_meV": 15}, "ground_state": {"method": "r²SCAN", "program": "dft", "energy_above_hull_meV_per_atom": 0, "magnetic_order": "none"}, "notes_on_the_results": {"notes": ["The values aren't for the structure given, but for the one to which it relaxes again in PBEsol without spin–orbit coupling, where its volume is 2.3% smaller.", "In μΩ cm, the resistivity is 1207 times the transport coupling, λ_tr, over the square of the plasma energy in eV, times 0.85 for how fully 300 K excites the phonons, and times 1.01 for the rest: the current favours the states that scatter least, and the bands change within kT of the Fermi level. The rise with temperature and the value at 77 K are by Ziman's formula, which at 77 K lay 10 to 80% above the full Boltzmann equation in our tests.", "The wire is a square one along a, the best of three directions at right angles, whose walls scatter every electron diffusely. Wires in other directions may differ: in our two tests on cubic metals, they gave up to 7% more in NiAl, and about twice as much in ReO₃.", "The mean free path isn't scaled to the converged plasma energy, and its convergence with the mesh for the Fermi surface wasn't checked. With an eighth of the points on the mesh for the Fermi surface, the resistivity comes out within 1%, and the wire's differs by under 1%. The full mesh's density of states is within 3% of the converged one. The phonons' own mesh wasn't refined. The phonons were calculated directly at none of the wavevectors that would double the primitive cell, so an instability there could be missed."]}, "run_times": {"this_property": ["PBEsol single point, 2 runs (10 atoms): 6 s (72 k-points) and 14 s (675 k-points) on 4 vCPUs (Intel Xeon).", "PBEsol relaxation (10 atoms, 256 k-points, 6 steps): 13 s on 4 vCPUs (Intel Xeon).", "PBEsol+SOC DFPT electron–phonon coupling with its ground state, Boltzmann resistivity and Eliashberg equations (10 atoms, 243 k-points, 9-point q-mesh, 4,608-point fine k- and q-mesh): 2.1 h on 60 vCPUs (Intel Xeon).", "Together these used 126 vCPU-hours."]}}